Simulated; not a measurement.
{"formula": "Ba3Hf2O7", "space_group": "I4/mmm", "property": "point defect", "of": {"defect": "La on Ba's site", "site": ["Ba", "4e", 0, 0, 0.1861]}, "method": {"name": "HSE06 supercell at one k-point, with the atoms held where r²SCAN left them after a search in PBEsol, and corrected for its size", "program": "VASP 6.6.1, with our DFT code for the band gap and the permittivities, and pydefect 0.10.1 for the correction"}, "notes": ["Charges from +1 to −1 were calculated, in a supercell of 108 atoms whose images lie 12.5 Å apart. There, at one mean-value k-point, away from Γ, VASP relaxed eleven defect structures with PBEsol, and then, with r²SCAN, the best at each charge that the defect held. A relaxation stops, often at its first step in the second functional, once it is predicted to gain under 4 meV more in the first or 8 meV in the second, and that gain is counted. One that runs out of steps may have up to 50 meV left. The size correction (after Kumagai and Oba) uses a static permittivity of 22 to 34 by axis. Of two sites it is on the one that is lowest at a charge of +1, by 0.35 eV in PBEsol. Its other charges were started only there, and on another site its levels may differ.", "Only the nearest neighbours are listed, so longer bonds may be left out.", "The remaining notes are on the crystal's structure and ground state.", "The gap in r²SCAN is typically 20 to 30% too narrow, by our tests."], "caution": "Some of these results are doubtful; see the notes after them.", "values": {"host_band_gap_eV": 5.19, "stable_charges": null, "transition_levels": [{"charges": "+1/0", "above_valence_band_eV": null, "below_conduction_band_eV": null}]}, "structure": {"cell": {"a": 4.174, "c": 21.815}, "sites": [["Ba", "2a", 0, 0, 0], ["Ba", "4e", 0, 0, 0.1861], ["Hf", "4e", 0, 0, 0.4032], ["O", "2b", 0, 0, 0.5], ["O", "4e", 0, 0, 0.3078], ["O", "8g", 0, 0.5, 0.0958]], "relaxed_in": "r²SCAN", "starting_structure": "a calculated one from the Materials Project"}, "ground_state": {"method": "r²SCAN", "program": "our DFT code", "energy_above_hull_meV_per_atom": 0, "magnetic_order": "none"}, "notes_on_the_results": {"notes": ["VASP then ran HSE06 on two of the defect's structures and on the perfect cell, with the atoms held. Those are the states that were stable in r²SCAN or might become so, with any other spin that lay lowest in PBEsol but that neither of the two could hold, and the hybrid hasn't tested any other charge. The valence-band top is the perfect cell's highest level, moved by r²SCAN's step from its k-point to the true top, and the gap of 5.2 eV is HSE06's by our DFT code. These values leave out spin–orbit coupling, which narrows the ground state's gap by 0.04 eV.", "The study in r²SCAN has these doubts. At a charge of 0 the electron settles on La, whose empty 4f levels r²SCAN puts too low, so that charge's energy and levels aren't settled. The hybrid ran only on its structures, so a level beside a charge of 0 isn't settled here either.", "As the Fermi level rises through the gap, the defect's charge seems to go from +1 to 0. (+1/0) isn't settled: at a charge of 0, the study in r²SCAN, with self-interaction taken out, traps its electron, and the hybrid binds it less than that study does, and by under 0.6 eV if at all, on a structure from that study. It isn't known whether the defect can turn negative.", "Counting from the valence-band top, the study from r²SCAN's energies, in the same gap, has (+1/0) at 4.53 eV. That study's energy at a charge of 0 isn't plain r²SCAN's, whose self-interaction tends to spread a carrier. The trapped electron's energy is taken from its orbital, as calculated in the same structure without that carrier. Not all of that study's levels are settled.", "At a charge of +1, it has 9 O at 2.60 to 2.82 Å, where Ba had 9 O at 2.66 to 2.95 Å.", "With self-interaction taken out, the study in r²SCAN traps an electron 0.66 eV from the conduction-band bottom, at a charge of 0. Methods can differ by half an eV or more on such a carrier, even on one structure.", "Where La has a partly filled d or f shell, its levels are less sure, since its structures and spins come from semilocal functionals, and a hybrid too can misplace such a shell. At a charge of −1 the extra electrons spread widely from each of the search's usual starting structures that settled in PBEsol, whose conduction band lies too low. So four distorted starting structures were relaxed again at a k-point where that band lies 0.19 eV higher. The lowest structure that kept those electrons localised gave no such state back at the usual k-point, with its atoms held. A DX centre isn't ruled out.", "These further numbers aren't settled. A state at a charge of 0 isn't counted, since a carrier is bound less than in r²SCAN with its self-interaction taken out. If it is counted, then by HSE06's own states, at +1 and 0, (+1/0) lies 0.05 eV inside the conduction band.", "No starting structure put a second electron into the first one's distortion, so a state with two may lie lower than any here, which would deepen its level or add one.", "HSE06 often makes so wide a gap too narrow, by a few tenths of an eV or, in the widest, by over 2 eV, so levels may lie further from one edge or both than is given, and one just inside the true gap may be missed."], "on_the_method": {"known_error": "Twenty donors' levels were 0.13 eV from measured ones on average, but the eight deeper than 0.1 eV were 0.3 off and the worst 1.2."}}, "run_times": {"this_property": ["Our DFT code, r²SCAN single point (12 atoms, 64 k-points): 14 s on 4 vCPUs (AMD EPYC 7R43).", "Our DFT code, HSE06 single point with band energies (12 atoms, 25 k-points, bands at 5 k-points): 24 s on 16 vCPUs (AMD EPYC).", "Our DFT code, r²SCAN single point with band energies (12 atoms, 147 k-points, bands at 4 k-points): 14 s on 4 vCPUs (Intel Xeon Platinum 8488C).", "Our DFT code, r²SCAN DFPT Γ-point phonons, permittivity and Born charges with their ground state (12 atoms, 64 k-points, further k-points of its own for the field's response): 27 s on 16 vCPUs (Intel Xeon).", "pydefect, finite-size charge corrections, 17 runs: 2 to 4 s each on 4 vCPUs (Intel Xeon), summing to 43 s.", "Its runs, timed or not, include those on the perfect crystal, and the semilocal search for the defect's structures."]}}